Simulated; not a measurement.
{"material": "amorphous Ta₈₁Bi₁₉ oxide", "family": "optical oxide films and glasses", "design": {"base": "Ta", "second": "Bi", "second_percent": 19, "third": null, "third_percent": 0, "fourth": null, "fourth_percent": 0}, "nominal_atomic_percent": {"Bi": 5.74, "O": 69.79, "Ta": 24.47}, "method": "One cell of this glass, which learned potentials quenched from the melt and DFT then relaxed. One cell's values scatter about the glass's. Springs kept the hot anions from pairing. So fast a quench leaves more disorder than a real glass has, and the composition may really crystallise or unmix. VASP then calculated the cells in r²SCAN+rVV10 at one k-point, without spin. A cell counts as relaxed if no force is over 0.15 eV/Å. A learned potential proposes how the ions follow a strain or a field, and directions in which it slides are pinned. That can leave one cell's modulus a fifth too high. The moduli are Voigt's averages, an upper bound. Neighbours are counted within 1.32 times the cation's usual distance to its three nearest anions, and their means are over the cations. The mean bond length averages each kind of bond's median. The formation energy is from the elements' crystals and molecules, whose runs had their own cutoff and k-meshes, with no correction. The electrons' responses are plain r²SCAN's. The spectrum is of independent electrons on a finer mesh, with the empty bands raised by HSE06's shift. Tauc's line is fitted where α is 30,000 to 200,000 per cm, and no gap is given where it ends well below the cells' lowest transitions. The index is at 633 nm, from ε∞ in a finite field, with that spectrum's dispersion.", "check_against_measurements": {"summary": "Against measurements on dense films and bulk glasses of oxides and oxynitrides, this method's mean error, and its root-mean-square error in a change, were: density 1% low and 5% (45 cases); Young's modulus 18% low and 21% (29 cases); index 1% high and 3% (34 cases); dielectric constant κ 3% low and 37% (76 cases); Tauc gap 13% low and 23% (31 cases, and 1 with no value). Over amorphous materials of all sorts, they were 1% high and 2% for 50 bond lengths, and 1% high and 13% for 53 coordination numbers. No formation energy or thermal conductivity was compared.", "properties": {"density": {"bar": "met", "least_change_taken_as_resolved": "12%"}, "Young's modulus": {"bar": "missed, with an error in a change of 21% (23% among films), against a bar of 11% and 64% for predicting no change", "least_change_taken_as_resolved": "26%"}, "refractive index": {"bar": "missed, with an error in a change of 4.1% among films, against a bar of 3.5% and 19% for predicting no change", "least_change_taken_as_resolved": "7%"}, "dielectric constant κ": {"bar": "missed, with an error in a change of 37% (45% among films), against a bar of 15% and 90% for predicting no change", "least_change_taken_as_resolved": "57%"}, "Tauc gap": {"bar": "missed, with an error in a change of 23%, against a bar of 9% and 39% for predicting no change", "least_change_taken_as_resolved": "26%"}, "mean bond length": {"bar": "missed, with an error in a change of 2.7% among films, against a bar of 2% and 22% for predicting no change", "least_change_taken_as_resolved": "4%"}, "mean coordination number": {"bar": "missed, with an error in a change of 13% (15% among films), against a bar of 10% and 69% for predicting no change", "least_change_taken_as_resolved": "17%"}}}, "atoms_in_the_cell": {"Bi": 6, "O": 69, "Ta": 24}, "density_g_per_cm3": 8.125, "youngs_modulus_gpa": 76.869, "mean_coordination": 5.633, "mean_bond_length_angstrom": 2.035, "formation_energy_ev_per_atom": -2.79, "bulk_modulus_gpa": 64.004, "shear_modulus_gpa": 29.569, "failures": [], "structure_from_the_learned_potential": {"cubic_cell_side_angstrom": 11.197, "positions_angstrom": {"Bi": [[5.979, 8.836, 2.283], [0.719, 8.649, 8.035], [1.668, 1.2, 6.902], [2.348, 2.252, 2.732], [11.009, 4.249, 7.661], [1.649, 10.881, 10.935]], "O": [[2.542, 4.809, 9.552], [6.456, 6.25, 7.769], [3.539, 10.065, 9.831], [0.292, 6.495, 8.603], [6.95, 0.664, 5.771], [8.537, 9.551, 4.343], [4.169, 6.916, 0.963], [9.54, 10.582, 6.96], [6.824, 3.54, 7.288], [10.915, 2.007, 7.08], [6.747, 6.341, 0.899], [2.669, 7.261, 5.037], [8.362, 1.543, 2.534], [8.209, 1.344, 8.182], [6.771, 3.573, 9.886], [5.334, 1.051, 8.573], [9.553, 10.642, 9.847], [2.387, 7.646, 9.786], [10.751, 2.497, 1.69], [8.235, 8.529, 10.367], [0.177, 9.132, 10.795], [0.752, 2.29, 4.09], [5.149, 9.632, 0.526], [1.743, 5.432, 3.237], [5.037, 2.258, 5.934], [10.025, 10.6, 1.61], [4.531, 10.599, 5.707], [2.564, 9.275, 0.929], [10.485, 6.29, 4.27], [6.789, 4.857, 5.006], [10.962, 1.777, 9.719], [4.816, 5.116, 3.106], [7.651, 8.589, 7.471], [9.35, 3.607, 4.451], [6.316, 9.878, 9.319], [5.228, 7.614, 9.753], [5.845, 2.373, 3.547], [6.396, 10.793, 3.261], [6.262, 1.028, 0.11], [5.188, 8.012, 5.572], [8.166, 5.804, 3.023], [4.457, 5.358, 5.818], [2.656, 8.937, 7.16], [6.473, 3.789, 1.496], [10.4, 5.204, 1.911], [1.901, 10.033, 4.749], [3.678, 1.262, 10.799], [7.898, 7.092, 5.401], [1.441, 2.78, 0.072], [3.65, 0.858, 3.681], [3.293, 3.574, 4.431], [4.108, 4.049, 0.265], [0.722, 8.395, 2.813], [11.137, 4.715, 10.488], [9.989, 0.442, 4.075], [1.582, 0.199, 2.042], [9.69, 7.496, 1.081], [9.309, 3.715, 9.086], [0.706, 11.012, 8.216], [1.34, 4.901, 6.11], [1.281, 6.528, 0.789], [7.88, 9.607, 1.54], [7.964, 6.2, 9.65], [2.44, 2.348, 8.523], [3.798, 9.147, 3.324], [8.896, 1.807, 11.078], [9.098, 5.072, 6.832], [8.772, 4.168, 0.419], [10.511, 8.156, 6.348]], "Ta": [[2.933, 2.937, 10.263], [7.002, 7.948, 9.136], [5.235, 3.71, 4.637], [5.177, 5.214, 1.306], [5.194, 11.084, 10.15], [8.566, 10.885, 2.893], [6.571, 1.675, 7.302], [2.608, 5.396, 4.952], [10.453, 3.012, 11.062], [8.621, 5.901, 1.23], [8.931, 9.041, 6.119], [9.622, 9.353, 0.215], [8.95, 5.473, 4.805], [6.115, 6.478, 5.975], [9.971, 0.609, 8.47], [3.81, 8.267, 10.869], [2.045, 9.729, 2.855], [1.293, 6.021, 10.132], [3.42, 9.029, 5.486], [7.261, 2.62, 0.241], [7.807, 4.635, 8.586], [0.405, 6.49, 2.465], [10.141, 2.197, 3.462], [5.34, 0.643, 4.499]]}}, "structure_relaxed_by_dft": {"cubic_cell_side_angstrom": 11.105, "positions_angstrom": {"Bi": [[5.991, 8.628, 2.369], [0.561, 8.52, 7.912], [1.843, 1.193, 6.789], [2.485, 2.319, 2.651], [10.883, 4.323, 7.514], [1.687, 10.904, 10.697]], "O": [[2.7, 4.753, 9.586], [6.519, 6.11, 7.848], [3.608, 9.996, 9.729], [0.354, 6.345, 8.418], [6.885, 0.335, 5.956], [8.546, 9.453, 4.109], [3.928, 6.781, 0.885], [9.34, 10.449, 6.907], [6.495, 3.476, 7.229], [10.924, 1.895, 6.827], [6.44, 6.659, 1.223], [2.574, 7.163, 4.715], [8.176, 1.624, 2.315], [8.303, 1.569, 8.008], [6.534, 3.325, 10.024], [5.491, 0.817, 8.749], [9.504, 10.708, 9.679], [2.31, 7.618, 9.562], [10.689, 2.54, 1.664], [8.724, 8.293, 9.458], [0.162, 9.006, 10.565], [0.899, 2.266, 4.118], [5.017, 9.443, 0.654], [1.736, 5.037, 3.166], [4.884, 1.911, 6.234], [9.927, 10.514, 1.43], [4.395, 10.472, 5.58], [2.429, 9.23, 0.81], [10.518, 6.222, 4.183], [6.772, 4.993, 5.116], [10.881, 1.927, 9.455], [4.524, 5.356, 3.273], [7.103, 8.399, 7.137], [9.287, 3.594, 4.3], [6.529, 9.678, 9.601], [5.162, 7.56, 9.678], [6.081, 2.499, 4.095], [6.459, 10.807, 3.272], [6.189, 1.0, 0.446], [5.07, 7.939, 5.31], [8.095, 5.81, 2.943], [4.49, 5.419, 5.992], [2.491, 8.708, 6.959], [6.529, 4.071, 1.538], [10.249, 5.449, 1.712], [1.793, 10.009, 4.61], [3.699, 1.162, 10.87], [7.856, 7.162, 5.177], [1.465, 2.666, 0.053], [3.85, 0.933, 3.494], [3.522, 3.449, 4.662], [3.989, 3.9, 0.618], [0.65, 8.283, 2.671], [11.073, 4.677, 10.339], [9.811, 0.509, 3.942], [1.617, 0.321, 1.953], [9.18, 7.505, 0.735], [9.08, 3.915, 8.966], [0.807, 10.906, 8.114], [1.466, 4.852, 6.045], [1.325, 6.452, 0.743], [7.693, 9.589, 1.334], [7.532, 6.033, 10.064], [2.597, 2.248, 8.522], [3.666, 9.07, 3.18], [8.793, 1.816, 10.861], [9.192, 5.173, 6.559], [8.717, 4.062, 0.46], [10.191, 8.066, 6.23]], "Ta": [[3.025, 2.892, 10.261], [6.977, 7.856, 9.03], [5.32, 3.628, 5.381], [4.994, 5.265, 1.532], [5.252, 10.893, 10.379], [8.485, 10.799, 2.683], [6.541, 1.478, 7.385], [2.736, 5.301, 4.838], [10.364, 3.007, 10.906], [8.319, 5.871, 1.088], [8.662, 8.985, 5.941], [9.519, 9.279, 11.035], [8.902, 5.468, 4.68], [6.174, 6.644, 6.022], [10.003, 0.673, 8.2], [3.708, 8.17, 10.727], [1.938, 9.679, 2.704], [1.363, 5.95, 10.034], [3.29, 8.923, 5.303], [7.338, 2.483, 0.722], [7.364, 4.487, 8.861], [0.511, 6.351, 2.508], [10.253, 2.234, 3.46], [5.377, 0.643, 4.523]]}}, "run_times": ["melt and quench on the learned potential PET-MAD-S 1.6 (with VASP's single points, to correct its pressure), 6 runs (99 to 100 atoms): 5,648 to 10,315 s each on 4 vCPUs (AMD EPYC).", "r²SCAN+rVV10 relaxation in VASP, 6 runs (99 to 100 atoms): 429 to 1,951 s each on 16 vCPUs (AMD EPYC, Intel Xeon).", "r²SCAN response to a field in VASP, 4 runs (99 to 100 atoms): 1,316 to 4,625 s each on 16 vCPUs (AMD EPYC, Intel Xeon).", "r²SCAN response to a field in VASP (again, by damped steps, as the Born charges had missed their sum rule), with no result: 6,259 s on 16 vCPUs (AMD EPYC).", "r²SCAN+rVV10 elastic constants in VASP, 5 runs (99 to 100 atoms): 866 to 1,405 s each on 16 vCPUs (AMD EPYC).", "HSE06 levels in VASP, 4 runs (99 to 100 atoms): 226 to 454 s each on 16 vCPUs (AMD EPYC, Intel Xeon).", "r²SCAN optical spectrum in VASP, 4 runs (99 to 100 atoms): 556 to 1,103 s each on 16 vCPUs (AMD EPYC, Intel Xeon).", "r²SCAN+rVV10 force constants in VASP, 3 runs (99 to 100 atoms): 647 to 1,038 s each on 16 vCPUs (AMD EPYC).", "r²SCAN response to a field in VASP (again, by damped steps, as the Born charges had missed their sum rule), 2 runs (99 atoms): 2,891 to 5,171 s each on 16 vCPUs (AMD EPYC).", "r²SCAN+rVV10 elastic constants in VASP, with no result: 845 s on 16 vCPUs (AMD EPYC)."]}